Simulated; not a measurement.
{"formula": "MgPd4P2", "space_group": "Cmmm", "property": "electric field gradients and quadrupole couplings", "method": {"name": "r²SCAN", "program": "dft", "known_error": "In our tests on 74 crystals, 83 quadrupole couplings of various elements lay typically 10% from the measured ones, and within 25% four times in five, though small ones can be far off."}, "notes": ["The gradients are for atoms at rest. Vzz is the tensor's principal value of largest size. A coupling is the size of eQVzz/h, for the isotope's tabulated quadrupole moment Q (Stone, IAEA, INDC(NDS)-0833, 2021). A site's number counts its element's sites in the structure's order."], "caution": "Some of these results are doubtful; see the notes after them.", "values": {"sites": {"Mg": {"Vzz_1e21_V_per_m2": -1.31, "asymmetry": 0.35, "Vzz_axis": "along b", "isotope": "25Mg", "quadrupole_coupling_size_MHz": 6.3, "highest_NQR_line_MHz": 1.85}, "Pd1": {"Vzz_1e21_V_per_m2": null}, "Pd2": {"Vzz_1e21_V_per_m2": null}, "P": {"Vzz_1e21_V_per_m2": 1.87, "asymmetry": 0.42}}}, "structure": {"cell": {"a": 4.15, "b": 12.418, "c": 4.202}, "sites": [["Mg", "2a", 0, 0, 0], ["Pd", "4i", 0, 0.336, 0], ["Pd", "4j", 0, 0.1698, 0.5], ["P", "4j", 0, 0.4136, 0.5]], "relaxed_in": "r²SCAN", "starting_structure": "a calculated one from the Alexandria database"}, "ground_state": {"method": "r²SCAN", "program": "dft", "energy_above_hull_meV_per_atom": 35, "magnetic_order": "none"}, "notes_on_the_results": {"notes": ["In 10²¹ V/m², Vzz comes out as +1.11 (asymmetry 0.15) at Pd1 and −2.48 (asymmetry 0.78) at Pd2. That isn't given as a value, since it's what is left of large parts that cancel, on which our codes have disagreed.", "At P, a coarser mesh of k-points may change the gradient by up to a quarter, or by 0.04 × 10²¹ V/m² where it is small."]}, "run_times": {"this_property": ["r²SCAN single point with electric field gradients, 2 runs (7 atoms): 13 s (1,728 k-points) and 14 s (3,900 k-points) on 16 vCPUs (AMD EPYC)."]}}